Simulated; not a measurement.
{"fragment": "NH3", "formula": "H3N", "covered_by": "CH*, 10 in the cell, or 9.8 a nm²", "face": "Ru(0001)", "about": "Part of a network of reactions for the thermal atomic layer deposition of Ru on itself. The slab was cut from the crystal at rev-vdW-DF2's lattice (a = 2.711, c = 4.276 Å), and is 6.4 Å thick, with its lowest 50% of atoms held. In rev-vdW-DF2's tests of this slab with Cl, CO and an adatom, a finer k-mesh than the energies' moved an energy of adsorption by up to 0.01 eV (0.5%), a wider cell (where the site was the same) by 0.01 eV (0.6%), and more held layers by 0.07 eV (3.3%), where the percentages are of those energies' mean size.", "method": "Plane-wave PAW DFT in our DFT code. rev-vdW-DF2 made the structures and vibrations, from starts that learned potentials proposed, and r²SCAN+rVV10, optB88-vdW and RPBE are single points on those structures. optB88-vdW is close kin to rev-vdW-DF2, so their agreement shows little. RPBE has no dispersion, so it binds large fragments too weakly, to the slab and to each other. A star marks what is adsorbed. Energies are electronic, with no zero-point energy unless they say so. PET-MAD ran with D3 dispersion. The slab is Ru64, with its lowest 32 atoms held, in a cell of 1.02 nm² by 22.5 Å, with a dipole correction. Its k-mesh is 2×2 shifted for structures and 3×3 shifted for energies, which are extrapolated from a Gaussian smearing of 0.2 eV. Each energy had a search for lower electronic states. rev-vdW-DF2's also tested for a magnet, and the other methods have spin only where it found one. In a bond or a structure the slab's atoms are marked (s) and the layer's (l), and z is from the slab's highest atom under the layer alone. Atoms count as bonded within 1.22 times the sum of their covalent radii plus 0.1 Å, and hollows of different stacking aren't told apart. Wavenumbers are with the slab held still, so by the reduced mass the stretch of a bond to one of its atoms is too low, by up to about half where that atom is much the lighter. The layer is held still too, so the stretch of a heavy atom's bond to one of its light atoms can be several times too low. The layer's copies are spectators, and whatever the equation names is added to them. Every structure has that same count, which stay whole on the slab but are arranged anew, and its energy is taken against the layer alone, as its own search arranged it, which needn't be the lowest way. What is added can squeeze the spectators into the rest of a small cell, which can cost more than on a wide face at this coverage. Only a metal atom that is added, bare or in a complex, may bond to spectators, and not if one of its ligands is their like. Any other bond to one counts as another species, and so as another step. Whether such a layer would form, or last at a process's temperature, isn't tested here.", "the_layer_alone_in_rev-vdW-DF2": {"copies_by_their_bonds": {"C to 3 Ru": 10}}, "known_errors": ["Against 9 binding energies of H, O and small molecules on Ru, Rh and Ir, derived from measurements, the mean absolute error was 0.33 eV (29% of the mean size) in rev-vdW-DF2, 0.49 (43%) in r²SCAN+rVV10, 0.33 (29%) in optB88-vdW and 0.29 (25%) in RPBE. In rev-vdW-DF2, all of them were too strong. RPBE's error is mostly that of NH₃ and two alkanes, which it binds too weakly or not at all. In rev-vdW-DF2, 7 differences between them of over 0.2 eV (0.61 on average) were 25% off, and 100% had the right sign. So rev-vdW-DF2 missed our pass mark (0.2 eV and 25%, with differences under 50% off and 85% right in sign). Trends between faces are barely tested. No measured case had a halogen, a precursor or a large ligand, or was on Mo or a compound.", "That check is of clean faces. Among spectators only two values were checked, water's binding among O on Ru and CO's barrier to burning among O on Rh (with 0.44 of a layer, against the measured 0.5), and the mean absolute error was 0.18 eV (20% of the mean size) in rev-vdW-DF2, 0.33 (37%) in r²SCAN+rVV10, 0.18 (21%) in optB88-vdW and 0.27 (30%) in RPBE. These are too few for a pass.", "A lower arrangement may exist. A fragment that is no step's reactant has seldom had such a start.", "Of 161 random states and tops on covered faces, a search twice as long from another seed found one lower by over 0.1 eV for 29 (18%), by 1.12 eV at most, and only a higher one for 25. It found one for 1 of the 2 that had none.", "In 14 random cases with no spin in the narrower cells, VASP's r²SCAN+rVV10 gave the saddles' heights over their two ends within 0.008 eV of this program's on average (1.0% of their mean size), and 0.04 eV at worst."], "search": "The learned potential PET-MAD relaxed 56 starts, and then 32 changes to the lowest. Some were set aside, as two spectators came within bonding distance (6 starts). Another learned potential relaxed the lowest again. DFT relaxed 3 of the proposed structures.", "reaction": "NH3(g) → NH3*", "its_energy_eV": {"covered": {"rev-vdW-DF2": -1.06, "r²SCAN+rVV10": -1.18, "optB88-vdW": -1.05, "RPBE": -0.39, "range": "0.79 eV, 86% of their mean size (0.13 eV without RPBE)", "signs": "agree"}, "clean": {"rev-vdW-DF2": -1.19, "r²SCAN+rVV10": -1.3, "optB88-vdW": -1.17, "RPBE": -0.64}}, "rise_from_the_clean_face_eV": {"rev-vdW-DF2": 0.13, "r²SCAN+rVV10": 0.12, "optB88-vdW": 0.12, "RPBE": 0.25, "range": "0.13 eV, 84% of their mean size (0.01 eV without RPBE)", "signs": "agree"}, "in_rev-vdW-DF2": {"bonded": "N to 1 Ru", "bonded_on_the_clean_face": "N to 1 Ru", "bonds_to_the_slab_Å": {"N1–Ru(s)": [2.2]}, "own_bonds_Å": {"N1–H2": 1.02, "N1–H3": 1.02, "N1–H4": 1.02}, "bader_charge_e": 0.15, "bader_charges_e": {"N1": -1.01, "H2": 0.38, "H3": 0.39, "H4": 0.38}, "work_function_eV": {"the_layer_alone": 4.29, "with_it": 3.79}, "wavenumbers_cm-1": "72 162 164 347 608 610 1107 1562 1567 3319 3436 3453", "to_the_nearest_spectators_Å": ["H3–C(l) 2.54", "N1–C(l) 3.18", "N1–C(l) 3.19"], "structure_Å": "N1 0.00 0.00 2.04; H2 0.92 0.29 2.37; H3 -0.20 -0.95 2.36; H4 -0.72 0.63 2.40; Ru(s) 0.00 -0.03 -0.17; C(l) -0.01 -3.23 1.26; C(l) 2.59 -1.66 1.21; C(l) -2.59 -1.65 1.20"}, "run_times": ["a search for a fragment's layers with the learned potential PET-MAD (104 atoms): 704 s on 16 vCPUs (AMD EPYC).", "anneals by molecular dynamics, and relaxations with a learned potential, and not DFT (84 atoms): 109 s on one shared H100.", "relaxations with a learned potential, and not DFT, 2 runs (84 to 88 atoms): 1 s each on one shared H100.", "rev-vdW-DF2 relaxation of a slab in our DFT code, 8 runs (84 to 88 atoms): 39 to 379 s each on 16 vCPUs (AMD EPYC, Intel Xeon).", "rev-vdW-DF2 single point on a slab in our DFT code, with a search for lower electronic states, 3 runs (84 to 88 atoms): 26 to 490 s each on 16 vCPUs (AMD EPYC, Intel Xeon).", "a search for a fragment's poses with the learned potential PET-MAD (68 atoms): 71 s on 16 vCPUs (AMD EPYC).", "a search for a fragment's poses among spectators with the learned potential PET-MAD (88 atoms): 292 s on 16 vCPUs (Intel Xeon).", "r²SCAN+rVV10 single point on a slab in our DFT code, with a search for lower electronic states, 2 runs (84 to 88 atoms): 123 to 153 s each on 16 vCPUs (AMD EPYC).", "optB88-vdW single point on a slab in our DFT code, with a search for lower electronic states, 2 runs (84 to 88 atoms): 40 to 64 s each on 16 vCPUs (AMD EPYC, Intel Xeon).", "RPBE single point on a slab in our DFT code, with a search for lower electronic states, 2 runs (84 to 88 atoms): 27 to 33 s each on 16 vCPUs (AMD EPYC).", "rev-vdW-DF2 force constants of an adsorbate by finite differences in our DFT code (88 atoms): 924 s on 16 vCPUs (Intel Xeon)."]}